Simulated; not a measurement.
{"defect": "B in place of Si", "passivant": "H", "place": "7.6 Å into the Si₀.₇₅Ge₀.₂₅ from interface 1, the (001) interface of Si₀.₇₅Ge₀.₂₅ under Si", "stack": "Si₀.₇₅Ge₀.₂₅ on Si(001)", "series": ["H beside B on the Si site of Si₀.₇₅Ge₀.₂₅ in a stack of Si₀.₇₅Ge₀.₂₅ on Si(001), by its depth at interface 1, the (001) interface of Si₀.₇₅Ge₀.₂₅ under Si"], "model": "The clean cell has 240 atoms and is 12.2 × 12.2 Å in the plane. It repeats 17 Å of Si₀.₇₅Ge₀.₂₅ and 16 Å of Si, with no vacuum. The cell is a coherent (001) superlattice of 17 Å of Si₀.₇₅Ge₀.₂₅ and 16 Å of Si, with Si's r²SCAN lattice constant in the plane (a = 5.444 Å). The Si₀.₇₅Ge₀.₂₅ is compressed by 0.9%. The alloy is quasi-random, with nearly its mean composition in each plane, and its band edges are those of a small cell that was chosen to match larger random ones'. It was built from the ideal lattices, and r²SCAN relaxed its atoms and, with the alloy ordered, its period.", "method": "Plane-wave PAW DFT in our DFT code, with waves that fade out about a cutoff of 510 eV and end at 561, the one k-point (¼, ¼, ¼) and 0.01 eV of Gaussian smearing. The meta-GGA r²SCAN and the screened hybrid HSE06 each relaxed all the atoms, at a fixed lattice. The learned potential PET-MAD, which knows no charge, relaxed 46 starts of the bare defect and 74 with the passivant, and proposed their forms. Rough neutral single points, and then the relaxed states' orbitals, suggested which charges could be stable with the Fermi level between about -0.3 and 1.1 eV on HSE06's scale below. No charge past ±4 was tried, nor past ±2 in a cell that differs from the clean one only by an O atom or an added H. r²SCAN relaxed the likeliest forms, and any that were built by rule, with the charge 0 or −1 when bare and 0, −1 or −2 with the passivant. In each charge that the bare defect or the passivated one held, it also relaxed any new form among the lowest two that another learned potential found from those forms and 32 or more distortions. For the bare and the passivated defect that search had two rounds, whose starts and forms are counted together, repeats included. The second had more and other distortions, and handed up to twice as many forms to r²SCAN. HSE06 relaxed the lowest of them, and further starts. Each charge's lowest state was then solved again with a free spin and a search for lower electronic states. A charge counts only if it stays at the defect, and its periodic images are removed by this study's own solution of Komsa and Pasquarello's model for layered dielectrics. The single points are only of the charges that HSE06 holds. So small a cell can't show a shallow level. A layer's band edges are calculated apart, in the same functional on a k-mesh, and lined up by the potential at its inner atoms. They are the bulk material's, and lack a thin layer's confinement, though a monolayer's are those of the lone sheet. A crystal's have r²SCAN's shift from spin–orbit coupling, which nothing else has, and a glass's lie in the tails of its bands. No energy has vibrations or temperature.", "known_errors": "Against 10 measured activation energies of H₂'s reaction with dangling bonds and of the H's loss, with zero-point terms, HSE06 was 0.35 eV off on average (16% of their size). That missed our marks, but beat predicting no change between like cases. The others' mean misses were: HISS 0.36 eV (17%), r²SCAN 0.39 eV (18%). At the Si and Ge of a channel, its barriers counted from H₂ in the gas were on average 0.33 eV too low (21%), and its energies to free an H atom 0.48 eV too high (18%). Some of the measured barriers count from H₂ dissolved in the oxide, which could move that first error by 0.1 eV (6%) either way. Those are all in Si, SiGe, SiC or SiO₂, and no other material's, passivant's or step's energy was checked. r²SCAN's anharmonic X–H stretches were on average 2.6% from 12 measured ones, some of them on free surfaces. That failed our check, as it did no better between like cases than predicting no change. Against 10 measured levels of dangling bonds at Si and SiC under SiO₂, HSE06 was 0.58 eV off on average (28% of the gap). That failed our check, as it did no better between like cases than predicting no change. On Si its +1/0 levels were on average 0.31 eV too low (28%), and its 0/−1 levels 0.13 eV too high (12%). On SiC those of a C adatom over a second-layer C, which may not be the measured centre, were 2.01 eV too high (62%). Against 46 measured levels of main-group defects in bulk crystals, placed in the middle of such stacks' channels, HSE06 gave a value for 43, and was 0.13 eV off on average (7% of the gap). That missed our marks, but beat predicting no change between like cases. Against 24 measured levels of transition metals placed likewise, HSE06 was 0.18 eV off on average (13% of the gap). That passed our check. Against 7 measured valence offsets of heterojunctions, HSE06 was 0.12 eV off on average (23% of their size). That missed our marks, but beat predicting no change between like cases. HSE06's isotropic hyperfine couplings were a median of 22% from 9 measured ones. That missed our marks, but beat predicting no change between like cases. This stack's HSE06 barrier for holes from Si₀.₇₅Ge₀.₂₅ into Si, as a mean over its interfaces, is 0.04 eV (21%) over the median of 4 laboratories' measurements. A 4×4 k-mesh moved r²SCAN's formation energies of seven defects by up to 0.03 eV (about 1%) in a stack on Si that is 12 Å wide, and a Si vacancy's by 0.18 eV (about 5%) in one of 11 Å. The search for forms had one round unless the method says two, and it can miss a lower one, above all in a glass. After one round, a harder search put some charge over 0.1 eV lower in r²SCAN in 18 of 70 random defects, by 0.55 eV on average (19% of those formation energies) and up to 1.3. After two, a third round did so in 8 of 50 others, by 0.47 eV on average (23% of those formation energies) and up to 1.0. A state with fewer than two unpaired electrons had our DFT code's light search for lower electronic states, and its standard one lowered none of 180 such states. In 139 defects, VASP's r²SCAN levels on the same structures differed by 0.02 eV on average (0.8% of the first layer's HSE06 gap). In 73 cases drawn at random, a wider search from another seed found a passivated form over 0.1 eV lower in r²SCAN for 21, by up to 3.44 eV (74% of its binding energy). In 69 cases, VASP's r²SCAN binding energy on the same structures differed by 0.03 eV on average (0.5%).", "notes": ["In HSE06's charge −1 and −2 the passivant isn't bonded to B241, as it is in the rest. A level between the two sorts moves the passivant, which may have a barrier.", "The lone interstitial: In HSE06's charge +1 it brings the new bonds Si56–H241 and Si66–H241. In HSE06's charge −1 it brings the new bond Si62–H241.", "Bare: Other charges were tried only in r²SCAN, which gave none that HSE06 took up. This cell can't show a shallow level.", "With the passivant: At a level outside the gap of Si₀.₇₅Ge₀.₂₅, one of the two charges would in time give its carrier to those bands. It stays at the defect here, since this thin cell's gap is wider or its own atoms hold it."], "conventions": "Edges, levels and orbitals count from each functional's own valence edge of Si₀.₇₅Ge₀.₂₅, where that layer comes nearest to the bare defect, though a lone interstitial inside that layer counts from the edge at its own place. A built-in field makes that edge vary with depth, which moves any energy that changes the charge. A binding energy is what it takes to remove the passivant, and a reaction energy is negative where passivation gives energy off. An energy at an edge or at mid-gap has the Fermi level there in Si₀.₇₅Ge₀.₂₅, and each defect in its lowest held charge. Atoms keep their numbers in the clean stack, added ones follow those, and z runs across the layers. Each near atom is at its periodic image nearest the defect, so a bond may cross the cell's edge. An IAO charge is an atom's charge in our DFT code's intrinsic atomic orbitals.", "band_edges_eV": {"HSE06": {"Si₀.₇₅Ge₀.₂₅": {"valence": 0.0, "conduction": 0.91}, "Si": {"valence": -0.26, "conduction": 0.87}}, "HISS": {"Si₀.₇₅Ge₀.₂₅": {"valence": 0.0, "conduction": 1.17}, "Si": {"valence": -0.28, "conduction": 1.13}}, "TASK": {"Si₀.₇₅Ge₀.₂₅": {"valence": 0.0, "conduction": 0.83}, "Si": {"valence": -0.25, "conduction": 0.76}}, "r²SCAN": {"Si₀.₇₅Ge₀.₂₅": {"valence": 0.0, "conduction": 0.57}, "Si": {"valence": -0.24, "conduction": 0.52}}, "G₀W₀ from HSE06, in the bulk crystal, on HSE06's scale, with no like correction to the defect's levels": {"known_error": "G₀W₀'s edges aren't shown to be better than the hybrids'. It has no vertex terms or vibrations, its gap of Si is 1.41 eV, or 26% over the 1.12 measured at room temperature, and a start from r²SCAN made seven crystals' gaps 6 to 15% narrower.", "Si₀.₇₅Ge₀.₂₅": {"valence": -0.55, "conduction": 0.62}, "Si": {"valence": -0.81, "conduction": 0.6}}}, "binding_energy_eV": {"against a free H atom": {"with both in charge −1": {"HSE06": 0.33, "HISS": 0.17, "r²SCAN": 0.47}, "at the valence edge": {"HSE06": 2.02, "HISS": 2.29, "r²SCAN": 1.89}, "at mid-gap": {"HSE06": 1.56, "HISS": 1.7, "r²SCAN": 1.61}, "at the conduction edge": {"HSE06": 1.11, "HISS": 1.12, "r²SCAN": 1.33}}, "against interstitial H, as found at one place 8.3 Å into the Si₀.₇₅Ge₀.₂₅": {"at the valence edge, where HSE06 gives that the charge +1": {"HSE06": 0.85, "r²SCAN": 0.85}, "at mid-gap, where HSE06 gives that the charge +1": {"HSE06": 0.85, "r²SCAN": 0.78}, "at the conduction edge, where HSE06 gives that the charge −1": {"HSE06": -0.05, "r²SCAN": 0.21}}}, "reaction_energy_at_mid-gap_eV": {"exchanging atoms with H₂ molecules": {"HSE06": 0.7, "HISS": 0.56, "r²SCAN": 0.73}}, "effect on the gap of Si₀.₇₅Ge₀.₂₅": {"bare, it has the charge −1 across the gap, as a fixed charge or an ionised acceptor; with the passivant, it is neutral across the gap": ["HSE06", "HISS", "TASK", "r²SCAN"]}, "lowest_held_charges_as_the_Fermi_level_rises_through_that_gap": {"bare": {"HSE06": ["−1"], "HISS": ["−1"], "TASK": ["−1"], "r²SCAN": ["−1"]}, "passivated": {"HSE06": ["0"], "HISS": ["0"], "TASK": ["0"], "r²SCAN": ["0"]}}, "charge_transition_levels_eV": {"bare": "No deep level was found.", "passivated": {"0/−1, which are never the lowest together in HSE06": {"HSE06": 1.69, "HISS": 2.12, "TASK": 1.7, "r²SCAN": 1.42}, "0/−2": {"HSE06": 1.05, "HISS": 1.37, "TASK": 1.0, "r²SCAN": 0.82}, "−1/−2, which are never the lowest together in HSE06": {"HSE06": 0.41, "HISS": 0.63, "TASK": 0.29, "r²SCAN": 0.21}}}, "agreement_of_the_functionals": {"spread_of_the_binding_energy_at_mid-gap": "0.14 eV, or 9% of HSE06's binding energy", "all_give_the_reaction_with_the_elements_one_sign": true}, "bare_at_mid-gap_in_HSE06": [{"charge": "−1", "net_spin_moment_mu_B": 0, "atoms": [{"atom": "B241", "bonds_angstrom": {"Si54": 2.071, "Si77": 2.073, "Si56": 2.078, "Ge73": 2.132}, "bond_angles_degrees": [107.6, 108.0, 109.5, 110.0, 110.5, 111.2], "iao_charge": -0.76}], "new_bonds_angstrom": {"Si54–B241": 2.07, "Si56–B241": 2.08, "Ge73–B241": 2.13, "Si77–B241": 2.07}, "largest_move_of_a_host_atom_angstrom": {"within 5 Å": 0.28, "beyond": 0.06}, "included_correction_for_periodic_images_eV": 0.04}], "passivated_in_HSE06": [{"charge": "0", "net_spin_moment_mu_B": 0, "atoms": [{"atom": "B241", "bonds_angstrom": {"H242": 1.334, "Si54": 2.057, "Si77": 2.059, "Ge73": 2.111}, "bond_angles_degrees": [100.4, 103.6, 105.5, 113.4, 114.1, 117.4], "iao_charge": -0.57}, {"atom": "H242", "bonds_angstrom": {"B241": 1.334, "Si56": 1.615}, "bond_angles_degrees": [174.6], "iao_charge": -0.03}], "new_bonds_angstrom": {"Si54–B241": 2.06, "Si56–H242": 1.61, "Ge73–B241": 2.11, "Si77–B241": 2.06, "B241–H242": 1.33}, "largest_move_of_a_host_atom_angstrom": {"within 5 Å": 0.26, "beyond": 0.06}, "included_correction_for_periodic_images_eV": 0.0, "near_atoms_angstrom": {"B241": [0.51, 0.21, 0.37], "H242": [-0.51, -0.21, -0.37], "Si56": [-1.77, -0.58, -1.32], "Si54": [1.97, 0.67, -1.01], "Ge73": [0.9, -1.53, 1.5], "Si77": [-0.24, 1.76, 1.5], "Si61": [-3.43, -1.13, 0.23], "Si41": [-2.21, 1.35, -2.54], "Si46": [-0.96, -2.35, -2.63], "Si62": [-0.92, 3.64, 0.21], "Si43": [2.63, -1.06, -2.5], "Si47": [1.48, 2.47, -2.46], "Si63": [1.48, -3.48, 0.23], "Si81": [-2.1, 1.3, 2.92], "Ge86": [-0.94, -2.29, 2.93], "Si64": [3.89, 1.3, 0.22], "Si87": [1.48, 2.51, 2.95], "Si83": [2.74, -1.1, 2.99], "Ge53": [-0.33, -4.13, -1.17]}}, {"charge": "−1", "net_spin_moment_mu_B": 1, "atoms": [{"atom": "B241", "bonds_angstrom": {"Si56": 2.071, "Si54": 2.076, "Si77": 2.078, "Ge73": 2.122}, "bond_angles_degrees": [108.4, 109.0, 109.3, 109.6, 110.1, 110.4], "iao_charge": -0.76}, {"atom": "H242", "bonds_angstrom": {"Si41": 1.629}, "iao_charge": -0.05}], "new_bonds_angstrom": {"Si41–H242": 1.63, "Si54–B241": 2.08, "Si56–B241": 2.07, "Ge73–B241": 2.12, "Si77–B241": 2.08}, "largest_move_of_a_host_atom_angstrom": {"within 5 Å": 0.29, "beyond": 0.06}, "hirshfeld_spins": {"H242": 0.16, "Ge31": 0.16, "Si41": 0.09, "Ge37": 0.06}, "hyperfine_couplings_MHz": [{"atom": "H242", "isotope": "H-1", "isotropic": 515.7, "principal_values": [513.9, 514.6, 518.7]}, {"atom": "Ge31", "isotope": "Ge-73", "isotropic": -89.8, "principal_values": [-109.8, -79.9, -79.6]}, {"atom": "Si52", "isotope": "Si-29", "isotropic": -49.8, "principal_values": [-61.5, -44.1, -43.8]}, {"atom": "Si56", "isotope": "Si-29", "isotropic": -33.4, "principal_values": [-43.5, -28.4, -28.3]}], "localised_orbitals": [{"eV": 0.61, "spin": "down", "filling": 0.0, "share_on_the_near_atoms": 0.44, "largest_shares": {"H242": 0.16, "Ge31": 0.13, "Si41": 0.07, "Ge37": 0.05}}], "included_correction_for_periodic_images_eV": 0.03}, {"charge": "−2", "net_spin_moment_mu_B": 0, "atoms": [{"atom": "B241", "bonds_angstrom": {"Si56": 2.07, "Si54": 2.072, "Si77": 2.074, "Ge73": 2.109}, "bond_angles_degrees": [108.6, 109.1, 109.4, 109.7, 109.7, 110.2], "iao_charge": -0.76}, {"atom": "H242", "bonds_angstrom": {"Si41": 1.67}, "iao_charge": -0.21}], "new_bonds_angstrom": {"Si41–H242": 1.67, "Si54–B241": 2.07, "Si56–B241": 2.07, "Ge73–B241": 2.11, "Si77–B241": 2.07}, "largest_move_of_a_host_atom_angstrom": {"within 5 Å": 0.42, "beyond": 0.08}, "included_correction_for_periodic_images_eV": 0.15}], "hydrogen's_vibrations_in_r²SCAN": {"charge": "0", "harmonic_modes_of_its_H_with_all_other_atoms_held_per_cm": [402, 413, 1963], "their_zero_point_energy_eV": {"H": 0.172, "D": 0.122}}, "higher_forms_with_the_passivant": {"charge 0": {"r²SCAN": [{"eV_higher": 0.34, "net_spin_moment_mu_B": 0, "new_bonds_angstrom": {"Si41–H242": 1.57, "Si54–B241": 2.08, "Si56–B241": 2.02, "Si56–H242": 1.62, "Ge73–B241": 2.15, "Si77–B241": 2.08}, "broken_bonds_angstrom": {"Si41–Si56": 3.16}}, {"eV_higher": 0.58, "net_spin_moment_mu_B": 0, "new_bonds_angstrom": {"Si41–H242": 1.59, "Si52–H242": 1.58, "Si54–B241": 2.07, "Si56–B241": 2.07, "Ge73–B241": 2.14, "Si77–B241": 2.08}, "broken_bonds_angstrom": {"Si41–Si52": 3.1}}]}, "charge −2": {"HSE06": [{"eV_higher": 0.05, "net_spin_moment_mu_B": 0, "new_bonds_angstrom": {"Si54–B241": 2.06, "Si54–H242": 1.73, "Si56–B241": 2.06, "Ge73–B241": 2.11, "Si77–B241": 2.07}}], "r²SCAN": [{"eV_higher": 0.09, "net_spin_moment_mu_B": 0, "new_bonds_angstrom": {"Si54–B241": 2.06, "Si56–B241": 2.05, "Ge73–B241": 2.11, "Si77–B241": 2.07}}]}}, "run_times": ["r²SCAN relaxation in our DFT code, 30 runs (240 to 241 atoms): 38 to 621 s each on 16 vCPUs (AMD EPYC, Intel Xeon).", "search of the defect's forms with the learned potential PET-MAD, 6 runs (240 to 241 atoms): 176 to 328 s each on 16 vCPUs (AMD EPYC, Intel Xeon).", "r²SCAN single point with a search for lower states in our DFT code, 4 runs (240 to 241 atoms): 121 to 580 s each on 16 vCPUs (AMD EPYC, Intel Xeon).", "r²SCAN rough single points on the proposed forms in our DFT code, 16 runs (240 to 241 atoms): 20 to 143 s each on 16 vCPUs (AMD EPYC, AMD EPYC 9755, Intel Xeon, Intel Xeon 6975P-C).", "r²SCAN relaxation in our DFT code, 25 runs (240 to 241 atoms): 9 to 22 s each on one H100.", "relaxations with a learned potential, and not DFT, 14 runs (240 to 241 atoms): 2 to 17 s each on one shared H100.", "r²SCAN single point with a search for lower states in our DFT code, 4 runs (240 to 241 atoms): 12 to 14 s each on one H100.", "HSE06 relaxation in our DFT code, 7 runs (240 to 241 atoms): 14 to 30 s each on one H200.", "HSE06 single point with a search for lower states in our DFT code, 4 runs (240 to 241 atoms): 34 to 51 s each on one H200.", "HSE06 relaxation in our DFT code, 5 runs (240 to 241 atoms): 14 to 25 s each on one H100.", "HSE06 single point with a search for lower states in our DFT code, 4 runs (240 to 241 atoms): 38 to 47 s each on one H100.", "HISS single point with a search for lower states in our DFT code, 4 runs (240 to 241 atoms): 50 to 56 s each on one H100.", "HISS single point with a search for lower states in our DFT code (240 atoms): 59 s on one H200.", "TASK single point with a search for lower states in our DFT code, 4 runs (240 to 241 atoms): 11 to 14 s each on one H100.", "TASK single point with a search for lower states in our DFT code (240 atoms): 140 s on 16 vCPUs (AMD EPYC).", "r²SCAN displacements of hydrogen in our DFT code (241 atoms): 339 s on 16 vCPUs (AMD EPYC 9755)."]}